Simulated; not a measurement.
{"formula": "CsLa(SO4)2", "space_group": "P-3", "property": "spin–orbit splittings at the band edges", "method": {"name": "r²SCAN with spin–orbit coupling", "program": "dft", "known_error": "In our tests on 11 semiconductors with no atom heavier than tellurium, r²SCAN's split-off energies were typically 5% under the measured ones (in Carrier and Wei, arXiv:cond-mat/0403409), while its gaps are usually too narrow, and its spin splittings have had only one test against measurement (Sakano et al., arXiv:1205.3005)."}, "notes": ["The bands, and so the gap, were made self-consistent with spin–orbit coupling, with no atom moved.", "The crystal has an inversion, which with time reversal keeps every level twofold, so no band's spins are split.", "Coordinates of k are in the reciprocal axes of the conventional cell.", "The remaining notes are on the crystal's structure and ground state.", "The gap in r²SCAN is typically 20 to 30% too narrow, by our tests."], "values": {"r²SCAN_gap_without_the_coupling_eV": 5.36, "r²SCAN_gap_with_the_coupling_eV": 5.28, "valence_top_at": "Γ", "conduction_bottom_at": "near k = (0.17, 0, 0.5)", "valence_spin_splitting_meV": 0, "valence_spin_splitting_coefficient_α_eV_Å": 0, "conduction_spin_splitting_meV": 0, "conduction_spin_splitting_coefficient_α_eV_Å": 0}, "structure": {"cell": {"a": 5.404, "c": 8.948}, "sites": [["Cs", "1a", 0, 0, 0], ["La", "1b", 0, 0, 0.5], ["S", "2d", "1/3", "2/3", 0.2729], ["O", "2d", "1/3", "2/3", 0.111], ["O", "6g", 0.1035, 0.388, 0.3326]], "relaxed_in": "r²SCAN", "starting_structure": "a calculated one from the Alexandria database"}, "ground_state": {"method": "r²SCAN", "program": "dft", "energy_above_hull_meV_per_atom": 55, "magnetic_order": "none"}, "notes_on_the_results": {"notes": ["Without the coupling, neither edge is a threefold level that lies clear of the other bands, so no split-off energy is given.", "The remaining notes are on the crystal's structure and ground state.", "The crystal lies 55 meV per atom above another structure of this formula, a measured one (COD 2106082) in space group P2_1/c."]}, "run_times": {"this_property": ["r²SCAN+SOC single point with band energies (12 atoms, 48 k-points, with a search for the band edges over many further k-points): 7 s on 16 vCPUs (AMD EPYC)."]}}